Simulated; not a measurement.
{"formula": "CaScAgSn", "space_group": "F-43m", "property": "Mössbauer parameters", "of": {"nucleus": "119Sn"}, "method": {"name": "r²SCAN", "program": "dft", "known_error": "In our tests its isomer shifts missed 27 measured ones by 0.12 mm/s on average, and its splittings were typically a quarter off, and too large for tin(II)."}, "notes": ["The parameters are for atoms at rest. Velocities are for the γ ray of 23.87 keV.", "The isomer shift is against CaSnO₃ or SnO₂, from the density at the nucleus by a straight line that is fitted to the measured shifts of 27 sites. How well it ranks similar crystals hasn't been tested.", "The values leave out spin–orbit coupling."], "structure": {"cell": {"a": 7.218}, "sites": [["Ca", "4a", 0, 0, 0], ["Sc", "4b", 0.5, 0.5, 0.5], ["Ag", "4c", 0.25, 0.25, 0.25], ["Sn", "4d", 0.75, 0.75, 0.75]], "relaxed_in": "r²SCAN", "starting_structure": "a calculated one from the Alexandria database"}, "values": {"sites": {"Sn": {"isomer_shift_mm_per_s": 1.89, "quadrupole_splitting_mm_per_s": 0}}}, "ground_state": {"method": "r²SCAN", "program": "dft", "energy_above_hull_meV_per_atom": 104, "magnetic_order": "none"}, "notes_on_the_results": {"notes": ["By Löwdin's projections, Sn's valence shell holds 1.45 s and 3.52 p electrons. These counts move charge from anions to cations, so they compare only between sites with like neighbours, and to about 0.03 electron. In a few test crystals an s electron was worth about +3.6 mm/s of shift, and a p electron −0.4."]}, "run_times": {"this_property": ["r²SCAN single point with electric field gradients, 2 runs (4 atoms): 15 s (16×16×16 k-mesh) and 31 s (22×22×22 k-mesh) on 4 vCPUs (Intel Xeon).", "r²SCAN single point (4 atoms, 13×13×13 k-mesh): 12 s on 4 vCPUs (Intel Xeon).", "Together these used 3.9 vCPU-minutes."]}}